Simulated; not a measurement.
{"formula": "Rb2TlTaS4", "space_group": "I-4", "property": "spin–orbit splittings at the band edges", "method": {"name": "r²SCAN with spin–orbit coupling", "program": "dft", "known_error": "In our tests on 11 semiconductors with no atom heavier than tellurium, r²SCAN's split-off energies were typically 5% under the measured ones (in Carrier and Wei, arXiv:cond-mat/0403409), while its gaps are usually too narrow, and its spin splittings have had only one test against measurement (Sakano et al., arXiv:1205.3005)."}, "notes": ["The bands, and so the gap, were made self-consistent with spin–orbit coupling, with no atom moved.", "Coordinates of k are in the reciprocal axes of the conventional cell.", "The remaining notes are on the crystal's structure and ground state.", "The gap in r²SCAN+rVV10 is typically 20 to 30% too narrow, by our tests."], "values": {"r²SCAN_gap_without_the_coupling_eV": 2.07, "r²SCAN_gap_with_the_coupling_eV": 1.99, "valence_top_at": "near k = (0.08, 0.08, 0)", "conduction_bottom_at": "near k = (0, 0, 0.54)", "valence_spin_splitting_meV": 3, "valence_spin_splitting_coefficient_α_eV_Å": "under 0.05", "conduction_spin_splitting_meV": 0}, "structure": {"cell": {"a": 8.03, "c": 8.273}, "sites": [["Rb", "2a", 0, 0, 0], ["Rb", "2c", 0, 0.5, 0.25], ["Tl", "2b", 0, 0, 0.5], ["Ta", "2d", 0, 0.5, 0.75], ["S", "8g", 0.1578, 0.3253, 0.5963]], "relaxed_in": "r²SCAN+rVV10", "starting_structure": "a calculated one from the Alexandria database"}, "ground_state": {"method": "r²SCAN+rVV10", "program": "dft", "energy_above_hull_meV_per_atom": 89, "magnetic_order": "none"}, "notes_on_the_results": {"notes": ["Without the coupling, neither edge is a threefold level that lies clear of the other bands, so no split-off energy is given.", "Spins at the valence edge: the band's two branches lie 2.9 meV apart. The edge lies 0.092 Å⁻¹ from Γ, where time reversal makes them meet, and under 1 meV higher than the band there. Near Γ they have no splitting that is linear in k, or one with a coefficient under 0.05 eV Å. The fit gives about 0.018, which is too small to be resolved here.", "Spins at the conduction edge: the band's two branches lie within 1 meV of each other. The edge is a valley away from the k-points at which time reversal makes them meet, so it has no linear coefficient. Of such points the band comes nearest to the edge at the zone-boundary point k = (0, 0, 1), 68 meV higher, near which its branches part by 2αk, with α of 0.18 eV Å across [0 0 1] and next to nothing along it."]}, "run_times": {"this_property": ["r²SCAN single point, 2 runs (8 atoms): 14 s (32 k-points) and 18 s (192 k-points) on 4 vCPUs (Intel Xeon).", "r²SCAN single point with band energies, 3 runs (8 atoms, 32 k-points): from 13 s (bands at 15 k-points) to 19 s (bands at 45 k-points) on 4 vCPUs (Intel Xeon), summing to 49 s.", "r²SCAN+SOC single point with band energies (8 atoms, 32 k-points, with a search for the band edges over many further k-points): 16 s on 16 vCPUs (Intel Xeon).", "Together these used 9.7 vCPU-minutes."]}}